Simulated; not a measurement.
{"formula": "Cs4BrClF2", "space_group": "P2/m", "property": "band gap", "method": {"name": "HSE06, without phonons or spin–orbit coupling, but for the values that name the coupling", "program": "dft"}, "structure": {"cell": {"a": 7.821, "b": 4.511, "c": 8.12, "beta": 108.71}, "sites": [["Cs", "2m", 0.2405, 0, 0.7055], ["Cs", "2n", 0.2715, 0.5, 0.299], ["Br", "1a", 0, 0, 0], ["Cl", "1e", 0.5, 0.5, 0], ["F", "1f", 0, 0.5, 0.5], ["F", "1g", 0.5, 0, 0.5]], "relaxed_in": "r²SCAN+rVV10", "starting_structure": "a calculated one from the Alexandria database"}, "values": {"band_gap_eV": 5.87, "gap_type": "direct", "valence_top_at": "Γ", "conduction_bottom_at": "Γ", "least_direct_gap_eV": 5.87, "band_gap_with_spin_orbit_eV": 5.78}, "ground_state": {"method": "r²SCAN+rVV10", "program": "dft", "energy_above_hull_meV_per_atom": 54, "band_gap_eV": 5.16, "magnetic_order": "none"}, "notes_on_the_results": {"notes": ["The gap with spin–orbit coupling is HSE06's, less the 0.09 eV that the coupling takes from the gap in r²SCAN on this structure."], "on_the_method": {"known_error": "In our tests on ten ionic halides to which it gave 4 to 6 eV, HSE06 was 1.1 to 2.6 eV narrower than the measured band gap."}}, "run_times": {"this_property": ["HSE06 single point with band energies (8 atoms, 16 k-points, bands at 2 k-points): 17 s on 16 vCPUs (Intel Xeon).", "r²SCAN single point, 2 runs (8 atoms): 5 s (32 k-points) and 12 s (128 k-points) on 4 vCPUs (Intel Xeon).", "r²SCAN single point with band energies, 2 runs (8 atoms, 32 k-points): 6 s (bands at 5 k-points) and 22 s (bands at 96 k-points) on 4 vCPUs (Intel Xeon).", "r²SCAN+SOC single point with band energies (8 atoms, 32 k-points, with a search for the band edges over many further k-points): 5 s on 16 vCPUs (Intel Xeon).", "Together these used 8.9 vCPU-minutes.", "Of these, the runs added for a study of the band edges with spin–orbit coupling (methods run: r²SCAN, r²SCAN+SOC) used 4.3 vCPU-minutes.", "A calculation may also rest on runs that weren't added for it."]}}